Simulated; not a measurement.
{"formula": "La6MgCo2", "space_group": "C2/m", "property": "plasma frequency and Fermi velocity", "method": {"name": "r²SCAN", "program": "The DFT code and BoltzTraP2 26.3.1", "known_error": "In our tests on 28 metals, its plasma frequencies missed the measured ones by 13% in the median and were mostly too high, most of all in the magnets Fe and FeSn, at 1.7 and 2.6 times the measured."}, "notes": ["BoltzTraP2 interpolated the bands from 1643 irreducible k-points. The sums over the Fermi surface are at 300 K, without spin–orbit coupling. The plasma frequency is Drude's, unscreened. All electrons are taken to have one mean free path λ, which isn't calculated. Correlations that make electrons heavier are left out.", "The remaining notes are on the crystal's structure and ground state.", "r²SCAN puts the magnetic metals Cr, Fe and Co too low in energy beside many of their compounds, so one that has been made can seem unstable, most of all where that element is among its competing phases."], "structure": {"cell": {"a": 11.326, "b": 5.029, "c": 9.237, "beta": 96.71}, "sites": [["La", "4i", 0.0919, 0, 0.37], ["La", "4i", 0.2947, 0, 0.8694], ["La", "4i", 0.3923, 0, 0.3283], ["Mg", "2a", 0, 0, 0], ["Co", "4i", 0.2556, 0, 0.618]], "relaxed_in": "r²SCAN", "starting_structure": "a calculated one from the Alexandria database"}, "values": {"plasma_frequency_eV": 2.43, "rms_fermi_velocity_1e5_m_per_s": 2.86, "resistivity_times_mean_free_path_1e-16_ohm_m2": 25.7, "lowest_plasma_frequency_eV": 2.07, "highest_plasma_frequency_eV": 2.6, "resistivity_times_mean_free_path_along_best_axis_1e-16_ohm_m2": 22.5, "resistivity_times_mean_free_path_along_worst_axis_1e-16_ohm_m2": 34.5}, "ground_state": {"method": "r²SCAN", "program": "dft", "energy_above_hull_meV_per_atom": 66, "magnetic_order": "none"}, "notes_on_the_results": {"notes": ["The plasma frequency is 2.07 eV at 15° from a and 2.60 across that direction, with a root mean square of 2.43. On their own k-mesh, these sums have 0.80 states per eV and atom at the Fermi level.", "The resistivity times λ is 22.5 × 10⁻¹⁶ Ω m² along b, 23.2 at 17° from the normal to the ab plane and 34.5 at 17° from a, with a harmonic mean of 25.7.", "The remaining notes are on the crystal's structure and ground state.", "Another structure of this formula, one from Alexandria in space group Immm, lies 34 meV per atom below the crystal."]}, "run_times": {"this_property": ["r²SCAN single point with band energies, 7 runs (9 atoms, 200 k-points): from 25 s (bands at 320 k-points) to 69 s (bands at 1,643 k-points) on 16 vCPUs, summing to 4.3 min.", "BoltzTraP2, band interpolation and Boltzmann transport, 4 runs (9 atoms, 7 bands): from 2 s (85 irreducible k-points) to 14 s (1,643 irreducible k-points) on 4 vCPUs (AMD EPYC), summing to 22 s.", "Together these used 71 vCPU-minutes."]}}